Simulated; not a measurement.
{"formula": "Co2Ni8Pd", "space_group": "C2/m", "property": "orbital make-up of the electronic states", "method": {"name": "r²SCAN, with Löwdin's projections of the states", "program": "our DFT code", "known_error": "In our tests on 61 crystals, our DFT code and VASP agreed within 0.05 eV on a centre and 1 point on a share nine times in ten, but another choice of orbitals often changes a share by 10 to 60% of itself, and typically moves a centre by 0.1 eV, or by 0.3 for an early metal's d and 0.7 for a metal's p."}, "notes": ["Our DFT code projects the states on free atoms' orbitals, made orthogonal by Löwdin's method, and our own script averages over energy, so counts and shares are approximate.", "A shell's centre is the mean energy of the middle 80% of its filled states, over all its element's atoms, and its marks are the means around their 10% and 90% points. Its count includes its share of the bonds, so a formally empty shell has one too.", "Energies are from the Fermi level, and states are counted down to −12 eV. A shell may have gaps between its marks, so its centre is a mean and needn't be a level. Weight in a distant band can pull a mark far out, and the centre too.", "Densities of states are of both spins, and are converged to about 5%, except beside narrow peaks and in dips. Those at the Fermi level are averaged over about 0.1 eV, so beside a steep edge they take in its tail.", "The rest of the states lies in shells that aren't named, such as most elements' outer s, or in no orbital, as between the atoms. Most metals' empty p shells aren't projected on, so their neighbours' counts and shares take in part of that weight.", "The remaining notes are on the crystal's structure and ground state.", "r²SCAN puts the magnetic metals Cr, Fe and Co too low in energy beside many of their compounds, so one that has been made can seem unstable, most of all where that element is among its competing phases.", "r²SCAN can give a metal moments that are too large, or that the real one lacks, and can choose the wrong order."], "values": {"filled_shells": {"Co 3d": {"electrons_per_atom": 7.7, "centre_eV": -2.99, "lower_mark_eV": -5.0, "upper_mark_eV": -0.8}, "Ni 3d": {"electrons_per_atom": 8.8, "centre_eV": -2.29, "lower_mark_eV": -4.4, "upper_mark_eV": -0.8}, "Pd 4d": {"electrons_per_atom": 9.3, "centre_eV": -3.76, "lower_mark_eV": -5.5, "upper_mark_eV": -1.1}}, "states_at_the_fermi_level_per_eV_per_atom": 0.99, "mean_states_per_eV_per_atom_in_ranges_from_the_fermi_level": {"−1.5 to 0 eV": 1.68, "−0.3 to 0 eV": 1.01, "0 to 0.3 eV": 0.99, "0 to 1.5 eV": 0.77}, "shares_at_the_fermi_level_percent": {"Ni 3d": 72, "Co 3d": 15, "Pd 4d": 5, "the rest": 9}, "states_at_the_fermi_level_per_eV_per_atom_of_its_element": {"Co 3d": 0.82, "Ni 3d": 0.98, "Pd 4d": 0.49}}, "structure": {"cell": {"a": 12.785, "b": 3.51, "c": 5.566, "beta": 104.73}, "sites": [["Co", "4i", 0.271, 0, 0.3674], ["Ni", "4i", 0.0927, 0, 0.461], ["Ni", "4i", 0.1851, 0, 0.9079], ["Ni", "4i", 0.359, 0, 0.809], ["Ni", "4i", 0.4504, 0, 0.2815], ["Pd", "2a", 0, 0, 0]], "relaxed_in": "r²SCAN", "starting_structure": "a calculated one from the Alexandria database"}, "ground_state": {"method": "r²SCAN", "program": "our DFT code", "energy_above_hull_meV_per_atom": 26, "magnetic_order": "ferromagnetic"}, "notes_on_the_results": {"notes": ["Within 1.5 eV of the Fermi level the density of states, per eV and atom and averaged over about 0.1 eV, is highest (2.95) at −1.25 eV. Within 1.5 eV of the Fermi level it is lowest (0.30) at the upper end of that range."]}, "run_times": {"this_property": ["Our DFT code, r²SCAN single point with density of states (11 atoms, 847 k-points, 4,332-point k-mesh for the density of states, spin-polarised): 3.5 min on 16 vCPUs (AMD EPYC)."]}}